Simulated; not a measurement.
{"formula": "Ca3(BO3)2", "space_group": "R-3c", "property": "shifts of the vibrations at Γ with pressure", "method": {"name": "harmonic modes at Γ, from force constants by perturbation theory in r²SCAN, in cells with 2% less and more volume, with the shape and atoms relaxed", "program": "The DFT code, with our own scripts for the modes and their slopes", "known_error": "In our tests on 14 insulators without moments, half of 62 measured slopes, all under 10 cm⁻¹ per GPa, were met within 0.4, and nine in ten within 1.1."}, "notes": ["A Grüneisen parameter is −d ln ν/d ln V, and a slope is that times the frequency over the bulk modulus, both at zero pressure and 0 K.", "In our tests, two codes' Grüneisen parameters differed by up to 0.15 for lines above 170 cm⁻¹, and mostly by up to 0.4 for those from 90 to 150, and none under 90 was compared. For a line near 90 cm⁻¹ that pressure softens fast, they were −5.9 and −4.4.", "Polar modes are taken at their transverse frequencies.", "The remaining notes are on the crystal's structure and ground state.", "The gap in r²SCAN is typically 20 to 30% too narrow, by our tests."], "caution": "The crystal's structure or ground state is in some doubt; see the notes after the results.", "structure": {"cell": {"a": 8.624, "c": 11.773}, "sites": [["Ca", "18e", 0.3586, 0, 0.25], ["B", "12c", 0, 0, 0.1174], ["O", "36f", 0.0129, 0.1663, 0.385]], "relaxed_in": "r²SCAN", "starting_structure": "a measured one from the Crystallography Open Database"}, "values": {"highest_mode_slope_cm-1_per_GPa": 3.6, "highest_mode_gruneisen_parameter": 0.25, "least_gruneisen_parameter_of_modes_from_50_cm-1": -0.26, "modes": [{"frequency_cm-1": 78, "symmetry": "Eg", "allowed_in": "Raman", "gruneisen_parameter": 7.5, "slope_cm-1_per_GPa": 6.8, "kinetic_energy_and_motion": "Ca 64%, O 34%"}, {"frequency_cm-1": 136, "symmetry": "Eu", "allowed_in": "infrared", "gruneisen_parameter": 3.6, "slope_cm-1_per_GPa": 5.6, "kinetic_energy_and_motion": "Ca 74%, O 26%"}, {"frequency_cm-1": 154, "symmetry": "A2u", "allowed_in": "infrared", "gruneisen_parameter": 3.3, "slope_cm-1_per_GPa": 5.8, "kinetic_energy_and_motion": "Ca 62%, O 30%"}, {"frequency_cm-1": 163, "symmetry": "Eg", "allowed_in": "Raman", "gruneisen_parameter": 1.5, "slope_cm-1_per_GPa": 2.8, "kinetic_energy_and_motion": "O 85%"}, {"frequency_cm-1": 194, "symmetry": "A2g", "allowed_in": "neither Raman nor infrared", "gruneisen_parameter": 1.03, "slope_cm-1_per_GPa": 2.3, "kinetic_energy_and_motion": "Ca 99%"}, {"frequency_cm-1": 196, "symmetry": "A1g", "allowed_in": "Raman", "gruneisen_parameter": 1.17, "slope_cm-1_per_GPa": 2.6, "kinetic_energy_and_motion": "Ca 89%"}, {"frequency_cm-1": 209, "symmetry": "A1u", "allowed_in": "neither Raman nor infrared", "gruneisen_parameter": 1.99, "slope_cm-1_per_GPa": 4.8, "kinetic_energy_and_motion": "O 78%, B 22%; shifts BO₃ groups"}, {"frequency_cm-1": 216, "symmetry": "Eg", "allowed_in": "Raman", "gruneisen_parameter": 0.61, "slope_cm-1_per_GPa": 1.5, "kinetic_energy_and_motion": "O 56%, Ca 40%"}, {"frequency_cm-1": 228, "symmetry": "Eu", "allowed_in": "infrared", "gruneisen_parameter": 1.93, "slope_cm-1_per_GPa": 5.1, "kinetic_energy_and_motion": "Ca 72%, O 27%"}, {"frequency_cm-1": 233, "symmetry": "A2u", "allowed_in": "infrared", "gruneisen_parameter": 1.7, "slope_cm-1_per_GPa": 4.6, "kinetic_energy_and_motion": "Ca 50%, O 48%"}, {"frequency_cm-1": 251, "symmetry": "Eg", "allowed_in": "Raman", "gruneisen_parameter": 1.23, "slope_cm-1_per_GPa": 3.5, "kinetic_energy_and_motion": "Ca 59%, O 37%"}, {"frequency_cm-1": 256, "symmetry": "A2g", "allowed_in": "neither Raman nor infrared", "gruneisen_parameter": 2.33, "slope_cm-1_per_GPa": 6.9, "kinetic_energy_and_motion": "O 76%, B 18%; shifts BO₃ groups"}, {"frequency_cm-1": 268, "symmetry": "A1g", "allowed_in": "Raman", "gruneisen_parameter": 2.44, "slope_cm-1_per_GPa": 7.5, "kinetic_energy_and_motion": "O 86%; shifts BO₃ groups"}, {"frequency_cm-1": 270, "symmetry": "A2u", "allowed_in": "infrared", "gruneisen_parameter": 2.1, "slope_cm-1_per_GPa": 6.6, "kinetic_energy_and_motion": "O 62%, Ca 37%; turns BO₃ groups"}, {"frequency_cm-1": 271, "symmetry": "Eu", "allowed_in": "infrared", "gruneisen_parameter": 0.86, "slope_cm-1_per_GPa": 2.7, "kinetic_energy_and_motion": "O 75%, B 15%; shifts BO₃ groups"}, {"frequency_cm-1": 271, "symmetry": "A2g", "allowed_in": "neither Raman nor infrared", "gruneisen_parameter": 1.98, "slope_cm-1_per_GPa": 6.2, "kinetic_energy_and_motion": "O 74%, Ca 23%; turns BO₃ groups"}, {"frequency_cm-1": 277, "symmetry": "Eg", "allowed_in": "Raman", "gruneisen_parameter": 1.49, "slope_cm-1_per_GPa": 4.8, "kinetic_energy_and_motion": "Ca 86%"}, {"frequency_cm-1": 283, "symmetry": "Eu", "allowed_in": "infrared", "gruneisen_parameter": 1.76, "slope_cm-1_per_GPa": 5.8, "kinetic_energy_and_motion": "O 63%, Ca 32%"}, {"frequency_cm-1": 283, "symmetry": "A1u", "allowed_in": "neither Raman nor infrared", "gruneisen_parameter": 0.9, "slope_cm-1_per_GPa": 2.9, "kinetic_energy_and_motion": "Ca 69%, O 31%"}, {"frequency_cm-1": 303, "symmetry": "A2g", "allowed_in": "neither Raman nor infrared", "gruneisen_parameter": 0.88, "slope_cm-1_per_GPa": 3.1, "kinetic_energy_and_motion": "Ca 71%, O 28%"}, {"frequency_cm-1": 307, "symmetry": "A1u", "allowed_in": "neither Raman nor infrared", "gruneisen_parameter": 2.12, "slope_cm-1_per_GPa": 7.5, "kinetic_energy_and_motion": "O 70%, Ca 30%; turns BO₃ groups"}, {"frequency_cm-1": 313, "symmetry": "Eu", "allowed_in": "infrared", "gruneisen_parameter": 1.55, "slope_cm-1_per_GPa": 5.6, "kinetic_energy_and_motion": "O 52%, Ca 45%"}, {"frequency_cm-1": 317, "symmetry": "A1g", "allowed_in": "Raman", "gruneisen_parameter": 1.86, "slope_cm-1_per_GPa": 6.8, "kinetic_energy_and_motion": "O 83%; turns BO₃ groups"}, {"frequency_cm-1": 320, "symmetry": "Eg", "allowed_in": "Raman", "gruneisen_parameter": 1.88, "slope_cm-1_per_GPa": 7.0, "kinetic_energy_and_motion": "O 59%, Ca 34%"}, {"frequency_cm-1": 342, "symmetry": "Eu", "allowed_in": "infrared", "gruneisen_parameter": 1.31, "slope_cm-1_per_GPa": 5.2, "kinetic_energy_and_motion": "O 83%, Ca 16%; turns BO₃ groups"}, {"frequency_cm-1": 343, "symmetry": "Eg", "allowed_in": "Raman", "gruneisen_parameter": 1.28, "slope_cm-1_per_GPa": 5.1, "kinetic_energy_and_motion": "O 82%"}, {"frequency_cm-1": 605, "symmetry": "Eg", "allowed_in": "Raman", "gruneisen_parameter": 0.34, "slope_cm-1_per_GPa": 2.4, "kinetic_energy_and_motion": "O 92%; bends BO₃ groups"}, {"frequency_cm-1": 607, "symmetry": "Eg", "allowed_in": "Raman", "gruneisen_parameter": 0.33, "slope_cm-1_per_GPa": 2.3, "kinetic_energy_and_motion": "O 93%; bends BO₃ groups"}, {"frequency_cm-1": 611, "symmetry": "Eu", "allowed_in": "infrared", "gruneisen_parameter": 0.35, "slope_cm-1_per_GPa": 2.5, "kinetic_energy_and_motion": "O 92%; bends BO₃ groups"}, {"frequency_cm-1": 622, "symmetry": "Eu", "allowed_in": "infrared", "gruneisen_parameter": 0.4, "slope_cm-1_per_GPa": 2.9, "kinetic_energy_and_motion": "O 94%; bends BO₃ groups"}, {"frequency_cm-1": 695, "symmetry": "A2u", "allowed_in": "infrared", "gruneisen_parameter": -0.26, "slope_cm-1_per_GPa": -2.1, "kinetic_energy_and_motion": "B 79%, O 21%; bends BO₃ groups"}, {"frequency_cm-1": 734, "symmetry": "A1u", "allowed_in": "neither Raman nor infrared", "gruneisen_parameter": -0.07, "slope_cm-1_per_GPa": -0.6, "kinetic_energy_and_motion": "B 77%, O 23%; bends BO₃ groups"}, {"frequency_cm-1": 755, "symmetry": "A2g", "allowed_in": "neither Raman nor infrared", "gruneisen_parameter": 0.02, "slope_cm-1_per_GPa": 0.1, "kinetic_energy_and_motion": "B 78%, O 21%; bends BO₃ groups"}, {"frequency_cm-1": 779, "symmetry": "A1g", "allowed_in": "Raman", "gruneisen_parameter": 0.1, "slope_cm-1_per_GPa": 0.9, "kinetic_energy_and_motion": "B 79%, O 21%; bends BO₃ groups"}, {"frequency_cm-1": 908, "symmetry": "A2u", "allowed_in": "infrared", "gruneisen_parameter": 0.26, "slope_cm-1_per_GPa": 2.8, "kinetic_energy_and_motion": "O 100%; stretches B–O symmetrically"}, {"frequency_cm-1": 919, "symmetry": "A2g", "allowed_in": "neither Raman nor infrared", "gruneisen_parameter": 0.29, "slope_cm-1_per_GPa": 3.1, "kinetic_energy_and_motion": "O 99%; stretches B–O symmetrically"}, {"frequency_cm-1": 932, "symmetry": "A1u", "allowed_in": "neither Raman nor infrared", "gruneisen_parameter": 0.3, "slope_cm-1_per_GPa": 3.2, "kinetic_energy_and_motion": "O 99%; stretches B–O symmetrically"}, {"frequency_cm-1": 933, "symmetry": "A1g", "allowed_in": "Raman", "gruneisen_parameter": 0.31, "slope_cm-1_per_GPa": 3.4, "kinetic_energy_and_motion": "O 100%; stretches B–O symmetrically"}, {"frequency_cm-1": 1234, "symmetry": "Eg", "allowed_in": "Raman", "gruneisen_parameter": 0.25, "slope_cm-1_per_GPa": 3.5, "kinetic_energy_and_motion": "B 74%, O 26%; stretches B–O antisymmetrically"}, {"frequency_cm-1": 1234, "symmetry": "Eu", "allowed_in": "infrared", "gruneisen_parameter": 0.28, "slope_cm-1_per_GPa": 4.0, "kinetic_energy_and_motion": "B 78%, O 22%; stretches B–O antisymmetrically"}, {"frequency_cm-1": 1274, "symmetry": "Eu", "allowed_in": "infrared", "gruneisen_parameter": 0.25, "slope_cm-1_per_GPa": 3.7, "kinetic_energy_and_motion": "B 74%, O 26%; stretches B–O antisymmetrically"}, {"frequency_cm-1": 1275, "symmetry": "Eg", "allowed_in": "Raman", "gruneisen_parameter": 0.25, "slope_cm-1_per_GPa": 3.6, "kinetic_energy_and_motion": "B 73%, O 26%; stretches B–O antisymmetrically"}], "bulk_modulus_GPa": 86, "percent_change_of_axes_for_1_percent_of_volume": {"a": 0.16, "c": 0.68}}, "ground_state": {"method": "r²SCAN", "program": "dft", "energy_above_hull_meV_per_atom": 0, "magnetic_order": "none"}, "notes_on_the_results": {"notes": ["A separate calculation of its harmonic spectrum, by frozen waves, found no imaginary mode at its own wavevectors.", "The remaining notes are on the crystal's structure and ground state.", "Learned potentials relaxed some other structures of this formula and put them higher, and DFT didn't calculate them, so one may still be lower."]}, "run_times": {"this_property": ["r²SCAN relaxation in a fixed cell, 5 runs (22 atoms, 175 k-points): from 8 s (2 steps) to 13 s (5 steps) on 16 vCPUs (AMD EPYC), summing to 51 s.", "r²SCAN DFPT Γ-point phonons with their ground state, 3 runs (22 atoms, 50 k-points): 25 to 28 s each on 16 vCPUs (AMD EPYC), summing to 80 s.", "Together these used 35 vCPU-minutes."]}}